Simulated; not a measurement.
{"formula": "ReO2", "space_group": "P2_1/c", "property": "orbital make-up of the electronic states", "method": {"name": "r²SCAN, with Löwdin's projections of the states", "program": "our DFT code", "known_error": "In our tests on 61 crystals, our DFT code and VASP agreed within 0.05 eV on a centre and 1 point on a share nine times in ten, but another choice of orbitals often changes a share by 10 to 60% of itself, and typically moves a centre by 0.1 eV, or by 0.3 for an early metal's d and 0.7 for a metal's p."}, "notes": ["Our DFT code projects the states on free atoms' orbitals, made orthogonal by Löwdin's method, and our own script averages over energy, so counts and shares are approximate.", "A shell's centre is the mean energy of the middle 80% of its filled states, over all its element's atoms, and its marks are the means around their 10% and 90% points. Its count includes its share of the bonds, so a formally empty shell has one too.", "What a shell has below the lowest energy that is counted, as in the 2s bands of N, O and F, is left out, so its count can be short.", "Energies are from the Fermi level, and states are counted down to −12 eV. A shell may have gaps between its marks, so its centre is a mean and needn't be a level. Weight in a distant band can pull a mark far out, and the centre too.", "Densities of states are of both spins, and are converged to about 5%, except beside narrow peaks and in dips. Those at the Fermi level are averaged over about 0.1 eV, so beside a steep edge they take in its tail.", "The rest of the states lies in shells that aren't named, such as most elements' outer s, or in no orbital, as between the atoms. Most metals' empty p shells aren't projected on, so their neighbours' counts and shares take in part of that weight.", "These states are calculated without spin–orbit coupling, which would split Re 5d.", "The remaining notes are on the crystal's structure and ground state.", "Without a U, r²SCAN can turn an insulating oxide or halide with moments into a metal.", "The magnetic orders were compared without spin–orbit coupling, which is strong on Re, and can change which is lowest.", "r²SCAN can give a metal moments that are too large, or that the real one lacks, and can choose the wrong order."], "structure": {"cell": {"a": 5.503, "b": 4.882, "c": 5.571, "beta": 119.62}, "sites": [["Re", "4e", 0.2324, 0.0071, 0.2149], ["O", "4e", 0.1197, 0.6995, 0.37], ["O", "4e", 0.3887, 0.1818, 0.5941]], "relaxed_in": "r²SCAN", "starting_structure": "a calculated one from the Materials Project"}, "values": {"filled_shells": {"Re 5d": {"electrons_per_atom": 4.7, "centre_eV": -4.9, "lower_mark_eV": -9.3, "upper_mark_eV": -0.9}, "O 2p": {"electrons_per_atom": 4.9, "centre_eV": -6.42, "lower_mark_eV": -9.2, "upper_mark_eV": -3.5}}, "states_at_the_fermi_level_per_eV_per_atom": 0.091, "mean_states_per_eV_per_atom_in_ranges_from_the_fermi_level": {"−1.5 to 0 eV": 0.24, "−0.3 to 0 eV": 0.16, "0 to 0.3 eV": 0.33, "0 to 1.5 eV": 0.43}, "shares_at_the_fermi_level_percent": {"Re 5d": 80, "O 2p": 18, "the rest": 2}, "states_at_the_fermi_level_per_eV_per_atom_of_its_element": {"Re 5d": 0.22, "O 2p": 0.025}}, "ground_state": {"method": "r²SCAN", "program": "our DFT code", "energy_above_hull_meV_per_atom": 86, "magnetic_order": "antiferromagnetic"}, "notes_on_the_results": {"notes": ["Within 1.5 eV of the Fermi level the density of states, per eV and atom and averaged over about 0.1 eV, is highest (0.69) at +0.75 eV. It stays above half of that from +0.18 to +1.08 eV. Within 1.5 eV of the Fermi level it is lowest (0.084) at −0.05 eV.", "The remaining notes are on the crystal's structure and ground state.", "The crystal lies 86 meV per atom above another structure of this formula, a measured one (COD 9009092) in space group Pbcn.", "Spin–orbit coupling takes the ground state's density of states at the Fermi level from 0.09 to 0.13 per eV per atom."]}, "run_times": {"this_property": ["Our DFT code, r²SCAN single point with density of states (24 atoms, 196 k-points, 1,176-point k-mesh for the density of states, spin-polarised): 2.8 min on 16 vCPUs (AMD EPYC)."]}}